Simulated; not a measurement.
{"formula": "Cs2Zr(BO3)2", "space_group": "R-3m", "property": "refractive index and optical absorption", "method": {"name": "r²SCAN+rVV10 by independent particles, moved to HSE06's gap, without excitons, local fields, phonons or spin–orbit coupling", "program": "dft", "known_error": "In our tests on 54 crystals with direct gaps over 1.2 eV, it missed the refractive index measured below the gap by 3% on average, while Abbe numbers were about a quarter too high, and absorption near the edge was often only half the measured."}, "notes": ["The remaining notes are on the crystal's structure and ground state.", "The gap in r²SCAN+rVV10 is typically 20 to 30% too narrow, by our tests."], "caution": "The crystal's structure or ground state is in some doubt; see the notes after the results.", "structure": {"cell": {"a": 5.383, "c": 20.166}, "sites": [["Cs", "6c", 0, 0, 0.2119], ["Zr", "3a", 0, 0, 0], ["B", "6c", 0, 0, 0.3913], ["O", "18h", 0.1481, 0.8519, 0.6074]], "relaxed_in": "r²SCAN+rVV10", "starting_structure": "a calculated one, made by putting other elements into a structure from the Materials Project or the Crystallography Open Database and relaxing it with the learned potential PET-OMat"}, "values": {"refractive_index_at_long_wavelengths": 1.77, "electronic_permittivity": 3.13, "refractive_index_at_589_nm": 1.79, "refractive_index_at_589_nm_by_polarisation": {"across c": 1.82, "along c": 1.73}, "birefringence_at_long_wavelengths": 0.086, "birefringence_at_589_nm": 0.092, "abbe_number": 49, "onset_of_direct_absorption_at_1_per_μm_eV": 6.2, "onset_above_band_gap_eV": 1.01, "onset_of_direct_absorption_at_10_per_μm_eV": 6.54, "direct_absorption_at_589_nm_per_μm": 0, "efficiency_of_an_ideal_solar_cell_0.5_μm_thick_by_direct_absorption_percent": 0.0}, "ground_state": {"method": "r²SCAN+rVV10", "program": "dft", "energy_above_hull_meV_per_atom": 0, "magnetic_order": "none"}, "notes_on_the_results": {"notes": ["Every transition is moved up by 1.20 eV, which makes the least direct gap 5.19 eV, as in HSE06. That is also its band gap.", "The transition across r²SCAN+rVV10's least direct gap, at Γ, is forbidden or nearly so: its Kane energy 2|p|²/m is under 0.01 eV. The first transition at that point whose mean Kane energy is 1 eV or more lies 1.37 eV higher.", "Direct absorption that is under 1 per μm, but can still matter in a thick piece, begins at the least direct gap of 5.19 eV.", "Some polarisation reaches 1 per μm at 6.19 eV, and at 6.40 eV all of them do, a spread of 0.21 eV. By axis, it is first reached at 6.19 eV across c and 6.40 eV along c.", "Up to 12 eV, the mean ε₂, smoothed by 0.1 eV, has peaks of 3.9 at 7.4 eV, 4.3 at 10.6 eV and 3.1 at 11.6 eV.", "The onsets share the error of HSE06's gap. In our tests on crystals other than halides to which it gave 4 to 6 eV, HSE06 missed 14 measured band gaps by 0.4 eV on average, nearly always too narrow, and 28 edges of absorption by as much, either way.", "The remaining notes are on the crystal's structure and ground state.", "The crystal's strongest bonds, judged by their lengths, formed layers before its relaxation, and now form a three-dimensional network."]}, "run_times": {"this_property": ["HSE06 single point with band energies (11 atoms, 36 k-points, bands at 1 k-point): 8 s on 16 vCPUs (Intel Xeon).", "r²SCAN+rVV10 single point with independent-particle optics (11 atoms, 108 k-points, 77 bands, k·p interpolation between the k-points): 24 s on 4 vCPUs (AMD EPYC).", "r²SCAN+rVV10 single point with independent-particle optics (11 atoms, 108 k-points, 1 k-point for the optics, 26 empty bands): 24 s on 4 vCPUs (Intel Xeon).", "Together these used 5.3 vCPU-minutes."]}}